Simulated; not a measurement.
{"formula": "Ba2CaCr2F14", "space_group": "P2/c", "property": "relaxed structure and formation energy", "method": {"name": "r²SCAN+U (U = 1 eV on Cr)", "program": "dft", "known_error": "On oxides and halides with a U in our tests, it missed measured formation enthalpies by 0.03 eV per atom and volumes by 1% on average. Its competing phases and elements may have used any of our builds. Put on one zero, their energies agreed within 0.13 meV per atom in nine of ten, but about one magnetic run in fifty ended in another state."}, "notes": ["The hull is built from a list of measured and predicted phases of these elements, in the same method. Most of those were relaxed by a learned potential and then loosely by DFT, which in a few left the potential's cell as it was.", "The energies of the metals with a U, and of O₂, F₂ and Cl₂, each have a shift that is fitted to measured formation enthalpies.", "In our tests on fluorides of Cr and Co, the method favoured the metal's higher valence by about 0.2 eV per metal atom, which bears on the energy above the hull.", "A label such as F1 counts that element's sites, in the structure's order.", "The formation energy is relative to bcc Ba, fcc Ca, Cr's fitted energy and F₂'s fitted energy.", "In our tests on five chlorides and bromides, the gap in r²SCAN with a U was up to 1.5 eV too narrow. We have tested no fluoride, whose gap may be several eV too narrow.", "r²SCAN+U can choose the wrong magnetic order, or give one to a crystal that really has none."], "caution": "Some of these results are doubtful; see the notes after them.", "structure": {"cell": {"a": 5.642, "b": 5.12, "c": 20.514, "beta": 105.79}, "sites": [["Ba", "4g", 0.1865, 0.2366, 0.4282], ["Ca", "2e", 0, 0.7684, 0.25], ["Cr", "4g", 0.3557, 0.1959, 0.616], ["F", "4g", 0.0677, 0.3052, 0.555], ["F", "4g", 0.1661, 0.0484, 0.6685], ["F", "4g", 0.1049, 0.4667, 0.3234], ["F", "4g", 0.3842, 0.4866, 0.6606], ["F", "4g", 0.3061, 0.1042, 0.0629], ["F", "4g", 0.3644, 0.0518, 0.8315], ["F", "4g", 0.5307, 0.3171, 0.556]], "relaxed_in": "r²SCAN+U (U = 1 eV on Cr)", "before_relaxation": {"source": "a calculated one from the Materials Project", "space_group": "P2/c", "cell": {"a": 5.533, "b": 5.606, "c": 19.986, "beta": 103.86}, "sites": [["Ba", "4g", 0.1829, 0.244, 0.4247], ["Ca", "2e", 0, 0.6568, 0.25], ["Cr", "4g", 0.3177, 0.2211, 0.6203], ["F", "4g", 0.0102, 0.2794, 0.5554], ["F", "4g", 0.1341, 0.0465, 0.6721], ["F", "4g", 0.2173, 0.3898, 0.3145], ["F", "4g", 0.2517, 0.4812, 0.6678], ["F", "4g", 0.3361, 0.0467, 0.0643], ["F", "4g", 0.3852, 0.1422, 0.8237], ["F", "4g", 0.4658, 0.3988, 0.5603]]}}, "values": {"formation_energy_eV_per_atom": -3.408, "energy_above_hull_meV_per_atom": 83, "band_gap_eV": 1.15, "gap_is_direct": false, "least_direct_gap_eV": 1.2, "density_g_per_cm3": 3.99, "volume_Å3_per_atom": 15.01, "magnetic_order": "ferromagnetic", "kind_of_order_is_decided_in_this_method": false, "net_moment_μB_per_formula_unit": 4.0, "dimensions_of_bonding": 3, "is_polar": false, "nearest_neighbours_Å": {"Cr–F": 1.73, "Ca–F": 2.13, "Ba–F": 2.38}, "neighbours": {"Ba": "12 F (1 at 2.38 and 11 at 2.76 to 3.23 Å) [1 more F at 3.54 Å]", "Ca": "6 F (2 at 2.13, 2 at 2.32 and 2 at 2.45 Å) [CaF₆ trigonal prism]", "Cr": "6 F at 1.73 to 1.88 Å [CrF₆ octahedron, angles 84 to 95°]", "F1 and F5": "1 Cr at 1.85 to 1.86 Å and 3 Ba at 2.82 to 3.18 Å", "F2 and F6": "1 Cr at 1.81 to 1.87 Å, 1 Ca at 2.32 to 2.45 Å and 1 Ba at 2.81 to 2.86 Å", "F3": "1 Ca at 2.13 Å and 1 Ba at 2.38 Å", "F4": "1 Cr at 1.73 Å", "F7": "1 Cr at 1.88 Å and 3 Ba (1 at 2.76, 1 at 2.84 and 1 at 3.23 Å)"}, "shortest_distances_of_other_pairs_Å": {"Ba–Cr": 3.68, "Ca–Cr": 3.82}, "lowest_mixture_of_other_formulas": [{"formula": "BaCrF6", "space_group": "C2/m", "share_of_atoms": 0.842, "formation_energy_eV_per_atom": -3.347, "structure_is_from": "the Materials Project"}, {"formula": "CaF2", "space_group": "Fm-3m", "share_of_atoms": 0.158, "formation_energy_eV_per_atom": -4.259, "structure_is_from": "the Materials Project"}], "energy_above_that_mixture_meV_per_atom": 83}, "notes_on_the_results": {"notes": ["DFT reaches this structure both by itself and after a learned potential has taken the relaxation's first steps. No distortion of lower symmetry was looked for, except any that an order of spins or orbitals brings, so the crystal may be unstable against one.", "The lowest orders that were compared lie within 1 meV per magnetic atom of each other, so in this method the crystal would order only below about 10 K, if at all, unless other pairs of spins couple more strongly.", "The crystal's relaxation moved far from the starting structure.", "Through its 12 F, Ba shares faces with 2 Ba and 3 Cr, edges with 4 Ba and 1 Ca, and corners with 2 Ba, 1 Ca and 2 Cr. Through its 6 F, Ca shares edges with 2 Ba, and corners with 2 Ba and 4 Cr. Through its 6 F, Cr shares faces with 3 Ba, and corners with 2 Ba and 2 Ca.", "No other structure of this formula was found to lie lower.", "The magnetic order is undecided, since the lowest states are too close to rank with confidence.", "Occupations of the d shells' natural orbitals, out of 1 for each spin, with U = 1 eV on Cr: Cr, majority 0.97, 0.96, 0.37, 0.30, 0.29 and minority 0.30, 0.27, 0.19, 0.15, 0.14.", "The electrons with a U may settle in several states, and this is the lowest that a search found in this cell.", "The band gap is indirect, from the zone-boundary point k = (0, 0.5, 0) to a point near k = (0.39, 0.17, −0.11). Both edges of the gap belong to the majority spin. The least direct gap within one spin lies at the zone-boundary point k = (0, 0.5, 0). Here k is in the reciprocal axes of the conventional cell."]}, "run_times": {"relaxation_and_ground_state": ["The learned potential PET-OMat, first guess at the structure, which DFT may not use (38 atoms): 16 s on 4 vCPUs (AMD EPYC).", "r²SCAN+U single point, 33 runs (spin-polarised): from 8 s (38 atoms, 12 k-points, light settings) to 1.8 min (38 atoms, 64 k-points) on 16 vCPUs (AMD EPYC), summing to 17 min.", "r²SCAN+U search for the lowest filling of the orbitals, 3 runs (38 atoms, 9 k-points, spin-polarised, light settings): 54 s to 13 min each on 4 vCPUs (AMD EPYC), summing to 23 min.", "r²SCAN+U relaxation, 6 runs (spin-polarised): from 17 s (38 atoms, 16 k-points, 2 steps) to 2.4 min (76 atoms, 18 k-points, 13 steps) on 16 vCPUs (AMD EPYC), summing to 6.3 min.", "r²SCAN+U single point (38 atoms, 16 k-points, light settings): 32 s on 4 vCPUs (AMD EPYC).", "r²SCAN+U single point with band energies, 2 runs (38 atoms, 64 k-points, spin-polarised): 64 s (bands at 26 k-points) and 70 s (bands at 55 k-points) on 16 vCPUs (AMD EPYC).", "Together these used 8.3 vCPU-hours."]}}